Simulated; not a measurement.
{"formula": "Y4SnTe4", "space_group": "C2/m", "property": "lattice thermal conductivity", "of": {"temperature_K": 300}, "method": {"name": "the phonons' Boltzmann equation with three-phonon, four-phonon and isotope scattering but none by electrons, and wave-like tunnelling between branches, on forces from r²SCAN+rVV10", "program": "The DFT code, phono3py 4.13 and FourPhonon 1.3, with our own scripts for the force constants", "known_error": "In our test of r²SCAN near 300 K on 44 crystals that are bonded in three dimensions, it lay typically 13% above single crystals' measured values and 50% above polycrystals', and one in ten was off by a factor of 2. None of those was a metal or a magnet, or held hydrogen."}, "notes": ["The crystal is taken as perfectly ordered, and any mixing of its elements on one kind of site, as in a solid solution, would usually lower the conductivity, and greatly if their masses differ widely.", "The conductivity is a mean over directions, for the perfect lattice as it is at 0 K, whether or not that survives to this temperature.", "The force constants were fitted to the forces in 158 randomly displaced supercells, without the long-range forces of Born charges, which need a gap.", "The strongest bonds set the cubic forces' share, which says little of a loosely held atom.", "The carriers' medians are weighted by the heat that each mode carries, and that of the free path needn't be the product of the other two. These medians follow whichever modes still carry the heat, so more scattering can raise them.", "Branches are counted from the lowest at each wavevector.", "The phonons' mesh has 1,050 wavevectors, and a listed mode's share of the heat is that of all its equivalent wavevectors together. The modes nearest Γ also stand for the longer waves that the mesh misses, so their shares, and those of the lowest frequencies, depend on the mesh.", "Tunnelling between branches is in the conductivity, and is left out of the shares of the heat and of the medians.", "An element's sites are numbered in the order in which the structure lists them.", "The heat capacity and the diffusivity too are the vibrations' alone.", "The supercells' electrons are smeared by 0.2 eV, which weakens any anomaly that comes from the Fermi surface.", "Wavevectors q are in the reciprocal axes of the conventional cell.", "The values leave out spin–orbit coupling."], "structure": {"cell": {"a": 14.519, "b": 4.357, "c": 10.672, "beta": 119.86}, "sites": [["Y", "4i", 0.1971, 0, 0.3004], ["Y", "4i", 0.4053, 0, 0.1009], ["Sn", "2a", 0, 0, 0], ["Te", "4i", 0.1977, 0, 0.7987], ["Te", "4i", 0.3981, 0, 0.5966]], "relaxed_in": "r²SCAN+rVV10", "starting_structure": "a guess, made by putting other elements into another crystal's structure, and relaxing or resizing it with learned potentials"}, "values": {"conductivity_W_per_m_K": 4.6, "conductivity_by_axis_W_per_m_K": {"a": 3.5, "b": 6.1, "c": 3.9}, "principal_conductivities_W_per_m_K": [3.5, 4.2, 6.1], "isotopically_pure_conductivity_W_per_m_K": 4.7, "conductivity_in_100_nm_grains_W_per_m_K": 2.9, "conductivity_by_axis_within_one_100_nm_grain_W_per_m_K": {"a": 2.1, "b": 3.9, "c": 2.3}, "frequency_below_which_heat_is_carried_in_100_nm_grains_cm-1": {"50%": 54, "90%": 123}, "percent_of_heat_by_the_lowest_three_branches_in_100_nm_grains": 58, "lattice_thermal_diffusivity_mm2_per_s": 3.7, "isochoric_heat_capacity_MJ_per_m3_K": 1.24, "heat_carriers": {"median_free_path_nm": 46, "median_speed_km_per_s": 1.7, "median_lifetime_ps": 24, "percent_of_heat_capacity_that_carries_half_the_heat": 2.3}, "frequency_below_which_heat_is_carried_cm-1": {"50%": 41, "90%": 105}, "percent_of_heat_by_frequency_cm-1": {"0 to 20": 19, "20 to 40": 28, "40 to 60": 26, "60 to 80": 11, "80 to 100": 4, "100 to 120": 4, "120 to 140": 3, "over 140": 4}, "percent_of_heat_by_branch": {"1": 33, "2": 21, "3": 17, "4": 6, "5": 4, "6": 3, "7 to 27": 17}, "modes_that_carry_the_most_heat": [{"branch": 1, "at": "q = (0, 1/15, 0)", "equivalent_wavevectors": 2, "frequency_cm-1": 10, "speed_km_per_s": 2.0, "lifetime_ps": 650, "percent_of_heat": 2.9}, {"branch": 2, "at": "q = (1/5, 1/15, −1/7)", "equivalent_wavevectors": 4, "frequency_cm-1": 14, "speed_km_per_s": 1.9, "lifetime_ps": 330, "percent_of_heat": 2.2}, {"branch": 1, "at": "q = (1/5, 0, −1/7)", "equivalent_wavevectors": 2, "frequency_cm-1": 10, "speed_km_per_s": 2.0, "lifetime_ps": 460, "percent_of_heat": 2.1}, {"branch": 1, "at": "q = (1/5, 1/15, −1/7)", "equivalent_wavevectors": 4, "frequency_cm-1": 14, "speed_km_per_s": 1.9, "lifetime_ps": 270, "percent_of_heat": 1.8}, {"branch": 3, "at": "q = (0, 1/15, 1/7)", "equivalent_wavevectors": 4, "frequency_cm-1": 26, "speed_km_per_s": 3.5, "lifetime_ps": 48, "percent_of_heat": 1.1}, {"branch": 3, "at": "q = (0, 1/15, 0)", "equivalent_wavevectors": 2, "frequency_cm-1": 20, "speed_km_per_s": 3.8, "lifetime_ps": 56, "percent_of_heat": 0.9}, {"branch": 3, "at": "q = (1/5, 0, −1/7)", "equivalent_wavevectors": 2, "frequency_cm-1": 18, "speed_km_per_s": 3.4, "lifetime_ps": 76, "percent_of_heat": 0.9}, {"branch": 1, "at": "q = (1/5, 1/15, 0)", "equivalent_wavevectors": 4, "frequency_cm-1": 15, "speed_km_per_s": 2.1, "lifetime_ps": 100, "percent_of_heat": 0.9}], "heat_capacity_weighted_anharmonic_linewidth_percent_of_frequency": 0.74, "cubic_forces_at_classical_thermal_displacements_percent_of_harmonic": 18, "four_phonon_percent_of_heat_carrying_phonons_scattering": 7, "tunnelling_percent_of_conductivity": 2}, "ground_state": {"method": "r²SCAN+rVV10", "program": "dft", "energy_above_hull_meV_per_atom": 8, "magnetic_order": "none"}, "notes_on_the_results": {"notes": ["The direction of the lowest principal value lies 9° from a.", "In r²SCAN+rVV10 the crystal has no gap, or one of under 0.1 eV. Heat that electrons carry, which is most of a good metal's, is left out, and so is their scattering of phonons. In our test, InAs, InSb and black phosphorus, whose calculated gaps are under 0.1 eV, came within 13% of their measured conductivities. Cu, TiC and θ-TaN came within 15% of the lattice's part in published calculations that have that scattering, but W was 4 times as high. Al was about 2 to 3.5 times as high as published even without it. TiN, HfN, TaC and NbC, which were checked for their high values, were 4 to 9 times as high as published lattice parts.", "The conductivity would be 8% higher without four-phonon scattering, and 2% lower in the relaxation-time approximation.", "Our own correction for the longest sound waves, which phono3py's mesh samples poorly, gives 9% of the conductivity.", "The grains' walls are taken to scatter every phonon. The conductivity in grains includes 0.11 W/(m K) of tunnelling, which was calculated again with the walls' scattering added to the modes' widths. The values by axis within one grain include tunnelling.", "By the fitted force constants, the lowest optical mode at Γ is 58 cm⁻¹, moving the atoms mostly along b, with 70% of its kinetic energy on Te (53% on Te2 and 17% on Te1) and 30% on Y (28% on Y1); and the lowest mode of the waves that double the cell, at q = (0, 0, 1/2), is 29 cm⁻¹, moving the atoms mostly along a, with 45% of its kinetic energy on Te (27% on Te1 and 18% on Te2), 39% on Y (23% on Y2 and 16% on Y1) and 16% on Sn. Under 40 cm⁻¹ the fit can be off by tens of cm⁻¹, and can hide a weak instability. A mode can be low because its atoms are heavy, so these shares needn't show which atom is held most loosely.", "A separate calculation of its harmonic spectrum, by frozen waves, found no imaginary mode at its own wavevectors."]}, "run_times": {"this_property": ["Drawing of randomly displaced supercells: 1 s on 4 vCPUs (AMD EPYC).", "r²SCAN+rVV10 single point, 162 runs: from 17 s (27 atoms, 24 k-points) to 70 s (45 atoms, 40 k-points) on 16 vCPUs, summing to 87 min.", "phono3py and FourPhonon, phonon Boltzmann transport with three-phonon scattering and randomly sampled four-phonon processes, after a fit of force constants to given forces (9 atoms, 1,050 three-phonon q-points): 5.5 min on 16 vCPUs (AMD EPYC).", "Together these used 25 vCPU-hours."]}}